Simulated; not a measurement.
{"formula": "WSe2", "space_group": "R3m", "property": "point defect", "of": {"defect": "Se on W's site"}, "method": {"name": "r²SCAN+rVV10 supercell at one k-point, searched from several starting structures in PBEsol, corrected for its size, and set against HSE06's band edges", "program": "VASP 6.6.1, with our DFT code for the band edges and the permittivity, and pydefect 0.10.1 for the correction"}, "notes": ["Charges from +2 to −4 were calculated, in a supercell of 48 atoms whose images lie 10.1 Å apart. There, at one mean-value k-point, away from Γ, VASP relaxed 28 defect structures with PBEsol, and then, with r²SCAN+rVV10, the best at each charge that the defect held. A relaxation stops, often at its first step in the second functional, once it is predicted to gain under 4 meV more in the first or 8 meV in the second, and that gain is counted. One that runs out of steps may have up to 50 meV left. The size correction (after Kumagai and Oba) uses a static permittivity of 6.3 to 14.6 by axis.", "The remaining notes are on the crystal's structure and ground state.", "The gap in r²SCAN+rVV10 is typically 20 to 30% too narrow, by our tests.", "With spin–orbit coupling a gap in r²SCAN+rVV10 is usually too narrow, so it needn't be nearer the real one than the gap without."], "caution": "Some of these results are doubtful; see the notes after them.", "values": {"host_band_gap_eV": 1.54, "stable_charges": [1, 0, -1, -2], "transition_levels": [{"charges": "+1/0", "above_valence_band_eV": 0.03, "below_conduction_band_eV": 1.51}, {"charges": "0/-1", "above_valence_band_eV": 0.75, "below_conduction_band_eV": 0.8}, {"charges": "-1/-2", "above_valence_band_eV": 1.26, "below_conduction_band_eV": 0.29}], "formation_energy_with_fermi_level_at_valence_band_top_eV": {"+2": 3.55, "+1": 2.88, "0": 2.92, "-1": 3.66, "-2": 4.92, "-3": 6.99}, "formation_energy_with_fermi_level_in_mid_gap_eV": 2.89, "growth_for_these_energies": {"favours_the_defect": "most", "chemical_potentials_from_elements_at_0_K_eV": {"Se": 0.0, "W": -1.84}, "in_equilibrium_with": ["elemental Se"]}, "opposite_growth": {"chemical_potentials_from_elements_at_0_K_eV": {"Se": -0.92, "W": 0.0}, "in_equilibrium_with": ["elemental W"], "adds_to_formation_energy_eV": 2.75}, "unpaired_electrons": {"+1": 1, "0": 0, "-1": 1, "-2": 0}, "capture_of_a_carrier": {"charge_before": 0, "captures": "electron", "zero_phonon_line_eV": 0.79, "relaxation_energy_eV": 0.04, "mean_phonon_energy_meV": null, "huang_rhys_factor": null, "classical_barrier_to_nonradiative_capture_eV": null, "emission_peak_if_radiative_eV": 0.76, "emission_width_at_300_K_eV": 0.1}}, "structure": {"cell": {"a": 3.302, "c": 19.741}, "sites": [["W", "3a", 0, 0, 0], ["Se", "3a", 0, 0, 0.2491], ["Se", "3a", 0, 0, 0.4177]], "relaxed_in": "r²SCAN+rVV10", "starting_structure": "a calculated one from the Alexandria database"}, "ground_state": {"method": "r²SCAN+rVV10", "program": "our DFT code", "energy_above_hull_meV_per_atom": 0, "magnetic_order": "none"}, "notes_on_the_results": {"notes": ["Aligned by the mean electrostatic potential, HSE06's valence-band top lies 0.18 eV below r²SCAN+rVV10's, and its conduction-band bottom 0.20 eV above r²SCAN+rVV10's, whose gap is 1.16 eV with the supercell's settings. These values leave out spin–orbit coupling, which narrows the ground state's gap by 0.15 eV. Unless it is said below, a deep level stays put while those edges move, so its depth changes by that edge's shift.", "At a charge of +1, with one unpaired electron and 70% of the atoms' spin on four W, it has 4 Se at 2.52 Å and 2 W at 2.78 Å, where W had 6 Se at 2.53 Å (of which 2 Se are now 3.17 Å away), and lies 0.7 Å off the site. At a charge of 0, it has 4 Se at 2.53 Å and 2 W at 2.76 Å, where W had 6 Se at 2.53 Å (of which 2 Se are now 3.17 Å away), and lies 0.8 Å off the site. At a charge of −1, with one unpaired electron and 67% of the atoms' spin on two W, it has 4 Se at 2.53 Å and 2 W at 2.76 Å, where W had 6 Se at 2.53 Å (of which 2 Se are now 3.17 Å away), and lies 0.8 Å off the site. At a charge of −2, it has 4 Se at 2.53 Å and 2 W at 2.78 Å, where W had 6 Se at 2.53 Å (of which 2 Se are now 3.15 Å away), and lies 0.7 Å off the site.", "At a charge of +2 it or the atoms near it can rearrange, but the best such structure that was found misses being stable by 0.67 eV where it comes nearest: it has 4 Se at 2.50 to 2.54 Å and 2 W at 2.77 Å, where W had 6 Se at 2.53 Å (of which 2 Se are now 3.12 to 3.26 Å away), and lies 0.7 Å off the site.", "At a charge of 0 the defect can capture an electron from the conduction-band bottom, which frees 0.79 eV. The atoms then move, by 0.7 amu^½ Å in mass-weighted distance, and give 0.04 eV to phonons, so the emission peaks at 0.76 eV. They relax too little within the cell for the phonons' energy to be told from noise, but by a classical estimate the band is 0.10 eV wide at half its height at 300 K. As it came, that energy is 25 meV, for a Huang–Rhys factor of 1.4, which is only for information. The two states' parabolas cross 4.1 eV up, which is the classical barrier to capture without light. Any error in HSE06's gap passes into these energies. With so little relaxation the barrier can't be told from noise either. In our tests in GaN, this method's emission peaks were 0.15 to 0.9 eV too low.", "That near the conduction-band bottom, and at so high a charge, (−1/−2) may not lie in the gap at all, given the error of the correction for the cell's size. Not every starting structure settled in the search for a distortion that traps a hole at a charge of −2, so a lower state at a charge of −1 may have been missed.", "These numbers aren't settled, and are only for information. With the Fermi level at the valence-band top, the formation energy came out at 9.27 eV at a charge of −4.", "At a charge of −3, where it isn't stable, the last carriers may be the band's own, which only so small a cell holds near the defect. The level (+1/0) lies inside r²SCAN's own valence band, and would leave the gap if it moved with that edge to HSE06's. The level (+1/0) lies so near the valence-band top that the charge +1 may not be stable. Only the nearest neighbours are listed, so longer bonds may be left out."], "on_the_method": {"known_error": "This sort of defect wasn't checked systematically, but donors' levels deeper than 0.1 eV were 0.4 eV from measured ones on average, and anion vacancies' 0.6 eV; formation energies were 0.5 eV off for Schottky and Frenkel pairs, nearly all in halides, and a like calculation of neutral oxygen vacancies was 0.8 eV off."}}, "run_times": {"this_property": ["Our DFT code, r²SCAN single point, 2 runs (3 atoms): 5 s (196 k-points) and 8 s (722 k-points) on 4 vCPUs (AMD EPYC).", "Our DFT code, r²SCAN single point with band energies, 4 runs (3 atoms): from 5 s (196 k-points, bands at 26 k-points) to 8 s (196 k-points, bands at 112 k-points) on 4 vCPUs (AMD EPYC), summing to 24 s.", "Our DFT code, HSE06 single point with band energies (3 atoms, 256 k-points, bands at 4 k-points): 21 s on 16 vCPUs (AMD EPYC).", "Our DFT code, r²SCAN DFPT Γ-point phonons, permittivity and Born charges with their ground state (3 atoms, 256 k-points, further k-points of its own for the field's response): 15 s on 4 vCPUs (AMD EPYC).", "pydefect, finite-size charge corrections, 32 runs: 2 to 4 s each on 4 vCPUs, summing to 77 s.", "Its runs, timed or not, include those on the perfect crystal, and any on an element, but not those behind its hull of competing phases."]}}